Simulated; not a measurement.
{"formula": "Rb2NaMg2H7", "space_group": "I4/mmm", "property": "Bader charges", "method": {"name": "r²SCAN, with Bader's analysis of the density", "program": "our DFT code", "known_error": "In our tests on over 100 crystals, our DFT code's and VASP's mean charges of an element differed by 0.01 e in the median, and by about 0.3 e at most, in perchlorates, where our DFT code's match a calculation with all the electrons."}, "notes": ["Sites are numbered by element in the order of the structure's list, and are given only where an element's atoms differ by 0.05 e or more.", "A Bader charge is not an oxidation state: in a salt it's usually smaller, and in an alloy it also counts how the atoms share the space.", "Our own script averages the atoms' charges, and gives any maximum of the density on a bond between two like atoms of a non-metal or metalloid to those atoms.", "The remaining notes are on the crystal's structure and ground state.", "The gap in r²SCAN is typically 20 to 30% too narrow, by our tests."], "values": {"mean_charges_e": {"Rb": 0.76, "Na": 0.89, "Mg": 1.65, "H": -0.82}, "charges_of_unlike_sites_e": {"H1": -0.85, "H2": -0.78, "H3": -0.83}, "mean_basin_volumes_Å3": {"Rb": 27.4, "Na": 10.2, "Mg": 6.0, "H": 14.2}}, "structure": {"cell": {"a": 4.02, "c": 21.832}, "sites": [["Rb", "4e", 0, 0, 0.1811], ["Na", "2a", 0, 0, 0], ["Mg", "4e", 0, 0, 0.414], ["H", "2b", 0, 0, 0.5], ["H", "4e", 0, 0, 0.3226], ["H", "8g", 0, 0.5, 0.0849]], "relaxed_in": "r²SCAN", "starting_structure": "a calculated one from the Alexandria database"}, "ground_state": {"method": "r²SCAN", "program": "our DFT code", "energy_above_hull_meV_per_atom": 29, "magnetic_order": "none"}, "run_times": {"this_property": ["Our DFT code, r²SCAN single point with Bader charges (12 atoms, 243 k-points): 9 s on 4 vCPUs (Intel Xeon)."]}}